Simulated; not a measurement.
{"formula": "MnSc2S4", "space_group": "Fd-3m", "property": "surface energy and band edges", "of": {"face": "(1 1 1)", "termination": "half a plane of Sc, with Mn at 0.77 Å and 3 S at 1.57 Å beneath it as cut"}, "method": {"name": "r²SCAN on a slab, with HSE06 for the band edges that are marked so", "program": "dft", "known_error": "Magnets with a gap are untested, and on ten faces of other crystals ionisation energies were on average 0.8 eV too low in r²SCAN and 0.4 eV off in HSE06, and up to 1.7 and 1.1 too low."}, "notes": ["The slab was started in the crystal's magnetic order, and no other was tried at the face.", "The band edges are the crystal's own, and leave out the face's states in the gap.", "The moments are sizes, for each element's outermost atoms, however deep those lie. Each is within a sphere whose radius is about 0.4 of its atom's shortest bond, so a change in that bond at the face changes the value by that alone.", "The cut leaves half of one plane on each side, and a face that ends in a whole plane can have very different values.", "The cut breaks 6.2 Sc–S (2.58 Å) and 4.1 Mn–S (2.42 Å) bonds per nm², for the two new faces together.", "The slab's atoms weren't shaken in DFT, so any distortion that orders the orbitals at the face may have been missed. In our tests with a U on six faces whose ions have a choice of orbitals, shaking lowered two surface energies, by 12 and 23%.", "The slab is bare and stoichiometric. A learned potential (PET-OMat) chose its cut and starting positions, from which r²SCAN relaxed it, with its middle held. A reconstruction may have been missed.", "The remaining notes are on the crystal's structure and ground state.", "r²SCAN can choose the wrong magnetic order, or give one to a crystal that really has none."], "caution": "Some of these results are doubtful; see the notes after them.", "structure": {"origin_choice": 2, "cell": {"a": 10.605}, "sites": [["Mn", "8a", 0.125, 0.125, 0.125], ["Sc", "16d", 0.5, 0.5, 0.5], ["S", "32e", 0.2566, 0.2566, 0.2566]], "relaxed_in": "r²SCAN", "starting_structure": "a measured one from the Crystallography Open Database", "slab": {"atoms": 84, "thickness_A": 18.4, "surface_cell": {"a": 7.5, "b": 12.99, "gamma": 90.0}}}, "values": {"surface_energy_J_per_m2": 0.87, "ionisation_energy_eV": 5.18, "electron_affinity_eV": 3.59, "ionisation_energy_hse06_eV": 5.66, "electron_affinity_hse06_eV": 3.3, "gap_at_face_eV": 1.09, "filled_surface_states_above_valence_top_eV": 0.5, "tensile_surface_stress_averaged_over_directions_N_per_m": 0.0, "outer_atoms_move_out_from_slab_middle_A": {"Sc": -0.43}, "moment_within_spheres_of_topmost_atoms_μB": {"Mn": 4.08}, "their_moment_within_spheres_in_the_crystal_μB": {"Mn": 4.22}}, "ground_state": {"method": "r²SCAN", "program": "dft", "energy_above_hull_meV_per_atom": 0, "magnetic_order": "antiferromagnetic"}, "notes_on_the_results": {"notes": ["Relaxing moves Mn atoms by up to 1.5 Å, so the values are of a face that has rearranged, and may no longer end as it was cut.", "The surface stress isn't converged with thickness: a thinner slab gives 0.3 N/m.", "The remaining notes are on the crystal's structure and ground state.", "Without a U, the gap in r²SCAN of a compound with moments on an open d shell can be several times too narrow."]}, "run_times": {"this_property": ["The learned potential PET-OMat, first guess at the structure, which DFT may not use (28 atoms): 8 s on 4 vCPUs (Intel Xeon).", "The learned potential PET-OMat, screening and relaxations of candidate slabs, 4 runs: from 79 s (at most 96 atoms, 1 face) to 3.6 min (at most 200 atoms, 3 faces) on 16 vCPUs, summing to 9.9 min.", "r²SCAN single point, 13 runs (spin-polarised): from 11 s (28 atoms, 24 k-points) to 6.3 min (112 atoms, 32 k-points, cell with vacuum) on 16 vCPUs (AMD EPYC), summing to 21 min.", "r²SCAN single point (56 atoms, 18 k-points, spin-polarised): 73 s on 4 vCPUs (Intel Xeon 6975P-C).", "r²SCAN single point (56 atoms, 6 k-points, spin-polarised, cell with vacuum): 4 s on one H100 GPU.", "r²SCAN relaxation in a fixed cell (56 atoms, 6 k-points, spin-polarised, cell with vacuum, 6 steps): 95 s on 16 vCPUs (AMD EPYC).", "r²SCAN relaxation in a fixed cell, 5 runs (6 k-points, spin-polarised, cell with vacuum): from 1.7 min (56 atoms, 6 steps) to 3.9 min (84 atoms, 7 steps) on 16 vCPUs (AMD EPYC), summing to 14 min.", "r²SCAN single point with band energies, 3 runs (6 k-points, spin-polarised, cell with vacuum): from 3.5 min (84 atoms, bands at 14 k-points) to 7.1 min (112 atoms, bands at 17 k-points) on 16 vCPUs (AMD EPYC), summing to 14 min.", "r²SCAN single point with band energies (28 atoms, 18 k-points, bands at 1 k-point, spin-polarised): 24 s on 4 vCPUs (AMD EPYC).", "HSE06 single point (28 atoms, 18 k-points, spin-polarised): 33 s on 32 vCPUs (AMD EPYC).", "HSE06 single point, 3 runs (56 atoms, spin-polarised, cell with vacuum): from 1.9 min (2 k-points) to 3.2 min (4 k-points) on 16 vCPUs (AMD EPYC), summing to 7.6 min.", "Together these used 19 vCPU-hours and 4 s of an H100.", "These runs were for 3 cuts of its faces together."]}}